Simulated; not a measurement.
{"material": "P4₁32 Ta₃Al₂C(110) on Fm-3m Au(110)", "family": "joints between two conductors", "design": {"substrate": "Au", "film": "Ta3Al2C", "fit": 1}, "method": "One abrupt interface between two stoichiometric slabs in vacuum, at 0 K, with the film strained to the substrate. Indices are on the axes of each space group's standard setting. Each crystal was relaxed beforehand in r²SCAN+rVV10 in VASP. The learned potential PET-MAD ranked its faces and endings, and with D3 chose the arrangement, and but for magnetic metals and some other magnets set the film's thinning and inner displacements and each slab's far face, which DFT holds as they are. r²SCAN+rVV10 in our DFT code (PAW, 480 eV, dipole correction) relaxed up to 6 Å on each side of the interface, and the same atoms of each slab alone, for up to three pairs of endings. The values are those of the pair with the highest work of separation less the cost of its two cuts, which is the potential's less what the bare slabs gain in DFT.", "check_against_measurements": {"summary": "The works were compared with published values for 30 pairs. The 6 pairs of solid elements, whose values rest on estimated surface energies, were 0.27 J/m² off (root mean square), but the 24 of a metal on a carbide, nitride or boride, mostly measured as liquid drops and then raised by 28% (the median by which the solid metals' calculated surface energies exceed their liquids' measured surface tensions), were 1.3 J/m² too high on average, and their differences hardly beat predicting none (1.15 against 1.26 J/m²). The work functions of 41 faces, nearly all of elements, were 0.31 eV off, and 0.11 eV too low on average. Works between other compounds, and the distance, are unchecked. About a fifth of the library was added after this comparison: most of its magnets, ordered alloys and semimetals, every crystal of over 24 atoms, and those with Pr, Nd or a noble gas.", "properties": {"work of separation": {"bar": "missed, with an error in a change of 1.18 J/m², against a bar of 0.45 and 1.44 for predicting no change", "least_change_taken_as_resolved": "1.45 J/m²"}, "contact potential": {"bar": "missed, with an error in a change of 0.41 eV, against a bar of 0.30 and 0.82 for predicting no change", "least_change_taken_as_resolved": "0.45 eV"}}}, "warnings": ["Nothing tests how far the two crystals would react in time, or whether this interface could be grown. Other faces, endings or oxygen contents can give very different values."], "caution": "Some of these results are doubtful; see the notes after them.", "substrate": {"formula": "Au", "space_group": "Fm-3m", "lattice_lengths_A": [4.112, 4.112, 4.112], "face": "(110)", "cells_in_the_ending": 1, "outer_planes_before_relaxing": "Au, Au at 1.5 Å, Au at 2.9 Å", "bare_work_function_eV": 5.05}, "film": {"formula": "Ta3Al2C", "space_group": "P4_132", "lattice_lengths_A": [7.043, 7.043, 7.043], "face": "(110)", "cells_in_the_ending": 1, "outer_planes_before_relaxing": "Ta₂Al₂, Ta₂Al₂ at 1.0 Å, Al₂C at 1.8 Å, Ta₂ at 2.2 Å", "on_the_relaxed_bare_face": "each element's outermost atom lies at a depth of 0.0 Å for Al, 0.3 Å for Ta and 1.8 Å for C", "note": "The lattice lengths are the unstrained crystal's, and the bare levels the strained film's.", "bare_work_function_eV": 4.13}, "fit": "1 cell of Ta₃Al₂C(110) on 6 of Au(110), with [001] along [1-1-1], in 71.7 Å² and 120 atoms; the film is strained by +1.1% and +1.1% in the plane and −0.5% along its normal", "values": {"work_of_separation_J_per_m2": 3.94, "shortest_distance_across_A": 2.47, "contact_potential_eV": -0.92}, "standard_errors": {}, "definitions": {"work_of_separation_J_per_m2": "The energy to part the interface into two relaxed slabs, with the film still strained.", "shortest_distance_across_A": "The shortest distance between an atom of the substrate and one of the film.", "contact_potential_eV": "The film's work function less the substrate's, on the bare faces that join."}, "search": ["the learned potential PET-MAD, with D3's dispersion, relaxed 48 placings of 3 pairs of endings, and has a work of separation of 4.10 J/m² for this one", "Ta₃Al₂C ends, before relaxing and in one cell of its face, in Ta₂Al₂, Ta₂Al₂ at 1.0 Å, Al₂C at 1.8 Å, Ta₂ at 2.2 Å", "Ta₃Al₂C is chiral, and the search may have laid it in either hand"], "other_endings": ["in the same DFT with Ta₃Al₂C ending in Ta₂Al₂, Al₂C at 0.8 Å, Ta₂ at 1.2 Å, Ta at 1.6 Å, which ranks 0.26 J/m² behind: contact potential −0.75 eV and work of separation 3.46 J/m², with a bare work function of 4.30 eV for Ta₃Al₂C and C–Au nearest across (its joined cell's furthest atom, of Au, moved 1.35 Å; less sure, for a rearranged joined cell)", "in the same DFT with Ta₃Al₂C ending in Al₂C, Ta₂ at 0.4 Å, Ta at 0.8 Å, Ta₂C₂ at 1.2 Å, which ranks 0.61 J/m² behind: contact potential −0.74 eV and work of separation 3.34 J/m², with a bare work function of 4.31 eV for Ta₃Al₂C and C–Au nearest across (its joined cell's furthest atom, of Au, moved 1.55 Å; less sure, for a rearranged joined cell)"], "bonding": "shortest distance across 2.47 Å (Al–Au, the film's atom first); contacts within 1.17 times their covalent radii and 0.7 Å of both atoms' shortest: Al–Au 19.5 per nm² at 2.47–2.94 Å, Ta–Au 26.5 per nm² at 2.68–3.18 Å", "structure": {"cell_A": [[5.815, 4.112, 0.0], [-5.815, 8.223, 0.0], [0.0, 0.0, 40.32]], "symbols": "Au Au Au Au Au Au Au Au Au Au Au Au Au Au Au Au Au Au Au Au Au Au Au Au Au Au Au Au Au Au Au Au Au Au Au Au Au Au Au Au Au Au Au Au Au Au Au Au Al Al C Ta Ta Ta Ta Ta C C Ta Ta Ta Al Al C Al Al Ta Ta Ta Ta Al Al Al Al C Ta Ta Ta Ta Ta C C Ta Ta Ta Al Al C Al Al Ta Ta Ta Ta Al Al Al Al C Ta Ta Ta Ta Ta C C Ta Ta Ta Al Al C Al Al Ta Ta Ta Ta Al Al", "substrate_atoms": 48, "positions_from_the_learned_potential_A": [[-1.45, 6.16, 7.43], [-2.9, 4.11, 8.69], [-1.45, 6.17, 10.28], [-2.91, 4.11, 11.69], [-1.46, 6.18, 13.12], [-2.8, 4.0, 14.73], [-1.44, 6.36, 15.87], [-2.37, 5.31, 18.19], [-1.45, 10.28, 7.43], [-2.9, 8.22, 8.69], [-1.45, 10.28, 10.28], [-2.91, 8.22, 11.69], [-1.53, 10.21, 13.18], [-3.04, 8.39, 14.75], [-1.05, 10.05, 16.45], [-3.43, 8.34, 17.58], [1.46, 2.05, 7.43], [-5.81, 8.22, 8.69], [1.46, 2.05, 10.28], [-5.81, 8.22, 11.69], [1.41, 2.05, 13.21], [-0.17, 12.06, 14.62], [0.62, 1.82, 16.02], [5.26, 4.41, 18.11], [1.46, 6.16, 7.43], [0.0, 4.11, 8.69], [1.46, 6.17, 10.28], [0.0, 4.11, 11.69], [1.46, 6.24, 13.18], [0.03, 4.18, 14.65], [1.28, 6.37, 16.25], [0.17, 4.2, 17.61], [-4.35, 6.16, 7.43], [0.0, 8.22, 8.69], [-4.36, 6.17, 10.28], [0.0, 8.22, 11.69], [-4.3, 6.17, 13.18], [0.05, 8.31, 14.57], [-4.18, 6.03, 16.15], [-0.51, 7.87, 18.14], [-1.45, 2.05, 7.43], [2.91, 4.11, 8.69], [-1.45, 2.05, 10.28], [2.91, 4.11, 11.69], [-1.41, 2.07, 13.23], [2.87, 4.24, 14.51], [3.83, 6.64, 17.08], [2.64, 3.36, 17.01], [2.41, 3.73, 32.89], [2.3, 8.69, 32.88], [-3.46, 8.27, 32.79], [0.72, 1.47, 32.37], [-1.83, 6.84, 32.37], [-0.56, 4.15, 32.08], [-2.29, 9.64, 31.71], [-4.63, 6.89, 31.71], [-1.27, 2.05, 31.83], [0.16, 6.26, 31.83], [2.36, 6.21, 31.32], [0.19, 8.26, 30.89], [4.51, 4.16, 30.89], [-2.83, 4.96, 30.46], [1.72, 3.35, 30.46], [-0.55, 10.32, 30.58], [-2.41, 7.46, 29.76], [-4.51, 9.07, 29.75], [-0.05, 5.55, 29.65], [-1.05, 2.76, 29.65], [0.92, 10.34, 28.86], [-2.02, 10.3, 28.86], [1.94, 7.44, 28.73], [2.77, 4.98, 28.73], [-0.53, 7.92, 28.02], [5.24, 4.51, 28.02], [-0.55, 4.16, 28.02], [-2.24, 5.55, 27.63], [1.14, 2.76, 27.62], [-3.46, 8.27, 27.23], [0.64, 5.55, 26.79], [-1.74, 2.76, 26.79], [-4.19, 6.21, 26.79], [-2.73, 10.32, 26.79], [-0.55, 10.32, 26.34], [3.11, 4.16, 25.95], [1.6, 8.26, 25.95], [0.09, 0.86, 25.54], [-1.18, 7.45, 25.55], [2.36, 6.21, 25.56], [0.49, 3.35, 24.85], [-1.59, 4.96, 24.85], [-2.96, 9.66, 24.7], [-3.95, 6.87, 24.7], [3.84, 6.2, 23.91], [0.87, 6.22, 23.93], [-0.96, 11.58, 23.77], [-0.15, 9.07, 23.78], [2.36, 3.8, 23.08], [2.34, 8.61, 23.11], [-3.46, 8.26, 23.07], [0.66, 1.43, 22.69], [-1.78, 6.86, 22.68], [-0.56, 4.15, 22.32], [-2.27, 9.66, 21.84], [-4.66, 6.87, 21.8], [-1.28, 2.12, 21.83], [0.21, 6.18, 21.88], [2.36, 6.22, 21.35], [0.21, 8.26, 21.02], [4.5, 4.16, 21.01], [-2.85, 4.91, 20.66], [1.71, 3.34, 20.6], [-0.54, 10.32, 20.61], [-2.45, 7.46, 19.95], [-4.53, 9.07, 19.9], [-0.12, 5.59, 19.9], [-0.96, 2.75, 19.82], [0.84, 10.38, 18.98], [-1.99, 10.23, 19.08], [1.9, 7.47, 18.75], [2.77, 4.99, 18.86]], "relaxed_positions_A": [[-1.45, 6.16, 7.43], [-2.9, 4.11, 8.69], [-1.45, 6.17, 10.28], [-2.91, 4.11, 11.69], [-1.45, 6.17, 13.1], [-2.77, 4.0, 14.68], [-1.41, 6.36, 15.85], [-2.39, 5.28, 18.17], [-1.45, 10.28, 7.43], [-2.9, 8.22, 8.69], [-1.45, 10.28, 10.28], [-2.91, 8.22, 11.69], [-1.54, 10.2, 13.16], [-3.06, 8.37, 14.74], [-1.06, 10.03, 16.37], [-3.46, 8.36, 17.55], [1.46, 2.05, 7.43], [-5.81, 8.22, 8.69], [1.46, 2.05, 10.28], [-5.81, 8.22, 11.69], [1.41, 2.05, 13.19], [-0.17, 12.02, 14.61], [0.61, 1.82, 15.97], [5.27, 4.4, 18.08], [1.46, 6.16, 7.43], [0.0, 4.11, 8.69], [1.46, 6.17, 10.28], [0.0, 4.11, 11.69], [1.46, 6.24, 13.17], [0.04, 4.18, 14.62], [1.31, 6.42, 16.26], [0.2, 4.24, 17.58], [-4.35, 6.16, 7.43], [0.0, 8.22, 8.69], [-4.36, 6.17, 10.28], [0.0, 8.22, 11.69], [-4.29, 6.17, 13.16], [0.07, 8.31, 14.52], [-4.16, 6.0, 16.12], [-0.59, 7.9, 18.11], [-1.45, 2.05, 7.43], [2.91, 4.11, 8.69], [-1.45, 2.05, 10.28], [2.91, 4.11, 11.69], [-1.38, 2.05, 13.21], [2.86, 4.24, 14.46], [3.89, 6.65, 17.03], [2.65, 3.36, 16.96], [2.41, 3.73, 32.86], [2.3, 8.69, 32.86], [-3.46, 8.27, 32.77], [0.72, 1.47, 32.35], [-1.83, 6.84, 32.35], [-0.56, 4.16, 32.06], [-2.29, 9.64, 31.69], [-4.63, 6.89, 31.69], [-1.27, 2.05, 31.81], [0.15, 6.26, 31.81], [2.35, 6.21, 31.3], [0.19, 8.26, 30.87], [4.51, 4.16, 30.87], [-2.83, 4.96, 30.44], [1.72, 3.35, 30.44], [-0.56, 10.33, 30.55], [-2.41, 7.46, 29.73], [-4.51, 9.08, 29.73], [-0.05, 5.55, 29.62], [-1.06, 2.76, 29.63], [0.91, 10.34, 28.84], [-2.02, 10.3, 28.84], [1.94, 7.44, 28.71], [2.77, 4.98, 28.71], [-0.53, 7.92, 28.0], [5.24, 4.51, 27.99], [-0.55, 4.16, 28.0], [-2.24, 5.55, 27.6], [1.13, 2.76, 27.6], [-3.46, 8.27, 27.21], [0.64, 5.56, 26.77], [-1.74, 2.76, 26.76], [-4.19, 6.21, 26.76], [-2.73, 10.32, 26.77], [-0.55, 10.32, 26.32], [3.11, 4.16, 25.93], [1.6, 8.26, 25.93], [0.08, 0.86, 25.52], [-1.19, 7.45, 25.52], [2.35, 6.21, 25.53], [0.49, 3.36, 24.83], [-1.6, 4.96, 24.83], [-2.96, 9.66, 24.68], [-3.95, 6.87, 24.68], [3.83, 6.2, 23.89], [0.88, 6.22, 23.9], [-0.96, 11.58, 23.74], [-0.15, 9.08, 23.75], [2.36, 3.79, 23.05], [2.33, 8.62, 23.09], [-3.47, 8.26, 23.05], [0.67, 1.44, 22.64], [-1.78, 6.86, 22.64], [-0.57, 4.15, 22.29], [-2.28, 9.66, 21.82], [-4.67, 6.87, 21.78], [-1.28, 2.12, 21.8], [0.2, 6.19, 21.85], [2.37, 6.23, 21.32], [0.19, 8.26, 20.97], [4.49, 4.17, 20.95], [-2.86, 4.9, 20.63], [1.69, 3.36, 20.56], [-0.56, 10.32, 20.54], [-2.45, 7.45, 19.92], [-4.55, 9.09, 19.88], [-0.13, 5.6, 19.87], [-0.98, 2.76, 19.78], [0.83, 10.37, 18.91], [-2.02, 10.27, 19.02], [1.85, 7.47, 18.68], [2.77, 5.0, 18.8]], "largest_force_eV_per_A": 0.022}, "notes_on_the_results": {"warnings": ["The joined cell has rearranged, moving an atom of Au in Au by 1.4 Å, and another search could end elsewhere."]}, "run_times": ["structure search with the learned potential PET-MAD and D3 (120 atoms): 314 s on 16 vCPUs (AMD EPYC).", "r²SCAN+rVV10 relaxation of a slab in our DFT code, 7 runs (48 to 120 atoms): 33 to 297 s each on 16 vCPUs (AMD EPYC).", "r²SCAN+rVV10 single point of a slab in our DFT code, 7 runs (48 to 120 atoms): 64 to 473 s each on 16 vCPUs (AMD EPYC)."]}